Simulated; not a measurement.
{"formula": "LaMgAg4Al2", "space_group": "R-3m", "property": "electric field gradients and quadrupole couplings", "method": {"name": "r²SCAN", "program": "dft", "known_error": "In our tests on 74 crystals, 83 quadrupole couplings of various elements lay typically 10% from the measured ones, and within 25% four times in five, though small ones can be far off."}, "notes": ["The gradients are for atoms at rest. Vzz is the tensor's principal value of largest size. A coupling is the size of eQVzz/h, for the isotope's tabulated quadrupole moment Q (Stone, IAEA, INDC(NDS)-0833, 2021). A site's number counts its element's sites in the structure's order."], "caution": "Some of these results are doubtful; see the notes after them.", "values": {"sites": {"La": {"Vzz_1e21_V_per_m2": -1.4, "asymmetry": 0.0, "isotope": "139La", "quadrupole_coupling_size_MHz": 6.98, "highest_NQR_line_MHz": 1.5}, "Mg": {"Vzz_1e21_V_per_m2": 0.26, "asymmetry": 0.0, "isotope": "25Mg", "quadrupole_coupling_size_MHz": 1.26, "highest_NQR_line_MHz": 0.377}, "Ag1": {"Vzz_1e21_V_per_m2": -1.32, "asymmetry": 0.0}, "Ag2": {"Vzz_1e21_V_per_m2": 6.61, "asymmetry": 0.0}, "Al": {"Vzz_1e21_V_per_m2": 0.65, "asymmetry": 0.0, "Vzz_axis": "along c (towards a neighbouring Ag)", "isotope": "27Al", "quadrupole_coupling_size_MHz": 2.3, "highest_NQR_line_MHz": 0.691}}}, "structure": {"cell": {"a": 4.519, "c": 27.17}, "sites": [["La", "3a", 0, 0, 0], ["Mg", "3b", 0, 0, 0.5], ["Ag", "6c", 0, 0, 0.1319], ["Ag", "6c", 0, 0, 0.4024], ["Al", "6c", 0, 0, 0.2419]], "relaxed_in": "r²SCAN", "starting_structure": "a calculated one from the Alexandria database"}, "ground_state": {"method": "r²SCAN", "program": "dft", "energy_above_hull_meV_per_atom": 98, "magnetic_order": "none"}, "notes_on_the_results": {"notes": ["By Löwdin's projections, Al's p orbital along the axis of Vzz holds 0.99 electrons, and the two across it 0.96 each on average. These counts move charge from anions to cations, so they compare only between sites with like neighbours, and to about 0.03 electron. In our tests an imbalance of under 0.2 electron followed the gradient poorly.", "At La, Mg, Ag1 and Ag2, a coarser mesh of k-points may change the gradient by up to a quarter, or by 0.04 × 10²¹ V/m² where it is small."]}, "run_times": {"this_property": ["r²SCAN single point with electric field gradients, 2 runs (8 atoms): 17 s (1,372 k-points) and 25 s (2,700 k-points) on 16 vCPUs (Intel Xeon).", "r²SCAN single point (8 atoms, 722 k-points): 29 s on 4 vCPUs (Intel Xeon).", "Together these used 13 vCPU-minutes."]}}